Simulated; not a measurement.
{"formula": "LiSbF4", "space_group": "P2_13", "property": "Pockels effect", "method": {"name": "r²SCAN perturbation theory for χ⁽²⁾, the Raman tensors, the Born charges and the vibrations at Γ, in a clamped cell at 0 K and at low optical frequency", "program": "The DFT code, with our own scripts for combining those by Veithen, Gonze and Ghosez's formula", "known_error": "The error of these figures isn't known, since our tests against measurement counted no such run."}, "notes": ["A direction in square brackets is a lattice vector's.", "The values leave out spin–orbit coupling.", "The remaining notes are on the crystal's structure and ground state.", "The gap of a halide in r²SCAN is typically 25 to 35% too narrow, by our tests."], "caution": "The crystal's structure or ground state is in some doubt; see the notes after the results.", "structure": {"cell": {"a": 6.845}, "sites": [["Li", "4a", 0.0837, 0.0837, 0.0837], ["Sb", "4a", 0.3999, 0.3999, 0.3999], ["F", "4a", 0.928, 0.928, 0.928], ["F", "12b", 0.039, 0.6252, 0.1806]], "relaxed_in": "r²SCAN", "starting_structure": "a calculated one from the Materials Project"}, "values": {"largest_r_pm_per_V": null, "largest_n3r_pm_per_V": null, "largest_n3r_over_the_permittivity_along_the_field_pm_per_V": null}, "ground_state": {"method": "r²SCAN", "program": "dft", "energy_above_hull_meV_per_atom": 0, "magnetic_order": "none"}, "notes_on_the_results": {"notes": ["This run failed a check, so its figures are only in these notes, as calculated, and aren't given as values. The clamped permittivity, which follows the same vibrations, rests on a polar vibration so soft, at 37 cm⁻¹, that a small error in the forces would change it by more than a fifth. That vibration's kinetic energy is 54% F and 45% Sb. The polar vibrations' springs are so weak, above all that of the one at 37 cm⁻¹, that an error of 0.06 eV/Å² in the force constants could change the result by more than a quarter.", "The electrons' response keeps r²SCAN's own gap, which is about 5.9 eV on its k-mesh, though a mesh can miss the band edges. The cell is clamped, as above its acoustic resonances, so the part that a piezoelectric strain adds is left out.", "r in pm/V, with its electrons' and its ions' parts in brackets, and x, y and z along a, b and c: r₄₁ = −12.3 (−0.39, −12.0), and symmetry gives the rest.", "The largest coefficient for any polarisation of the light and direction of the field is 14.3 pm/V, for light polarised along [111] and a field along [111]. The clamped permittivity along that field is 48.6.", "Of that coefficient, taken as positive, the electrons give +0.45 pm/V and the ions +13.8. The ions' largest part comes from the vibration at 37 cm⁻¹ (+11.2 pm/V, with its kinetic energy 54% on F and 45% on Sb). An assumed error of 0.06 eV/Å² in the force constants could change the largest r by about 4.77 pm/V.", "The electrons' refractive index n at low frequency is 1.597. A field E changes the refractive index n by −n³rE/2.", "The product n³r reaches 58.0 pm/V, for about the same light and field as r.", "The ratio of n³r to the clamped permittivity along the field reaches 1.19 pm/V, for about the same light and field as r.", "The remaining notes are on the crystal's structure and ground state.", "In a separate calculation of its elastic constants at 0 K, a strain lowered the structure's energy, so it came out mechanically unstable. These values are for it undistorted.", "Learned potentials relaxed some other structures of this formula and put them higher, and DFT didn't calculate them, so one may still be lower."]}, "run_times": {"this_property": ["r²SCAN DFPT Raman tensors and χ⁽²⁾ with their ground state (24 atoms, 3×3×3 k-mesh, further k-points of its own for the field's response): 26 s on 16 vCPUs (AMD EPYC).", "r²SCAN DFPT Γ-point phonons, permittivity and Born charges with their ground state (24 atoms, 32 k-points, further k-points of its own for the field's response): 36 s on 16 vCPUs (AMD EPYC).", "Together these used 17 vCPU-minutes."]}}